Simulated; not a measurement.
{"formula": "RuIr3O8", "space_group": "Immm", "property": "magnetic ordering temperature, exchange couplings and magnons", "method": {"name": "r²SCAN linear response, with a classical Monte Carlo", "program": "The DFT code and UppASD 6.0.2"}, "notes": ["These values belong to the calculated collinear order, which may well not be the real one, and another order would have others.", "The spins are turned slightly, with all the electrons free to relax, and the energy is mapped on E = −Σ J e·e over pairs of unit vectors, so a positive J favours parallel spins.", "The model leaves out anisotropy, which can hold a collinear order against a small gain.", "The Curie–Weiss temperature is much rougher than an ordering temperature, and can have the wrong sign where couplings compete.", "A coupling's neighbours are the number of such pairs that an atom of its first site has, on average.", "An element's sites are numbered as they come in the structure.", "The values leave out spin–orbit coupling.", "The remaining notes are on the crystal's structure and ground state.", "Without a U, r²SCAN can turn an insulating oxide or halide with moments into a metal.", "The magnetic orders were compared without spin–orbit coupling, which is strong on Ru, and can change which is lowest.", "r²SCAN can give a metal moments that are too large, or that the real one lacks, and can choose the wrong order."], "caution": "Some of these results are doubtful; see the notes after them.", "values": {"curie_temperature_K": null, "mean_field_temperature_K": null, "curie_weiss_temperature_K": 43, "model_keeps_the_order": false, "magnon_bandwidth_meV": null, "mean_spins_with_what_they_induce_μB": {"Ru": 0.41}, "chief_couplings": [{"pair": "Ru–Ru", "distance_Å": 5.48, "neighbours": 8, "J_meV": 2.09}, {"pair": "Ru–Ru", "distance_Å": 6.3, "neighbours": 2, "J_meV": 2.54}, {"pair": "Ru–Ru", "distance_Å": 6.34, "neighbours": 2, "J_meV": 2.39}, {"pair": "Ru–Ru", "distance_Å": 6.34, "neighbours": 2, "J_meV": -0.25}, {"pair": "Ru–Ru", "distance_Å": 8.94, "neighbours": 4, "J_meV": -1.23}, {"pair": "Ru–Ru", "distance_Å": 8.94, "neighbours": 4, "J_meV": -0.11}, {"pair": "Ru–Ru", "distance_Å": 10.51, "neighbours": 16, "J_meV": -0.8}, {"pair": "Ru–Ru", "distance_Å": 12.69, "neighbours": 2, "J_meV": -2.93}, {"pair": "Ru–Ru", "distance_Å": 12.69, "neighbours": 2, "J_meV": 0.17}]}, "structure": {"cell": {"a": 6.301, "b": 6.342, "c": 6.346}, "sites": [["Ru", "2a", 0, 0, 0], ["Ir", "2b", 0, 0.5, 0.5], ["Ir", "4f", 0.2509, 0.5, 0], ["O", "4i", 0, 0, 0.3077], ["O", "4j", 0.5, 0, 0.3081], ["O", "8n", 0.2493, 0.1918, 0]], "relaxed_in": "r²SCAN", "starting_structure": "an ordered model of a disordered alloy, made by putting other elements into a structure from the Materials Project or the Crystallography Open Database and relaxing it with the learned potential PET-OMat"}, "ground_state": {"method": "r²SCAN", "program": "dft", "energy_above_hull_meV_per_atom": 0, "magnetic_order": "ferromagnetic"}, "notes_on_the_results": {"notes": ["An oxide or a halide without a gap is often a false metal, whose couplings can be far from the real crystal's.", "In this calculation it is a metal. The moment on Ir2 (0.15 μB) counts as induced, and not as a spin. Induced moments are by Hirshfeld's partitioning.", "All of one atom's couplings add up to: Ru +11.0 meV. The model fades them out between 12 and 24 Å, and each sum is of the faded ones, though the chief couplings are given whole. Couplings that aren't listed change these sums markedly.", "Cooled in UppASD, the model ends in a spiral with a period of about 16 Å, 8.9 meV per spin below this order. That gain is 61.7% of the cooled state's energy. In that state the Ru–Ru pairs at 10.51 Å that are parallel in this order have a mean cosine of −0.54, and the Ru–Ru pairs at 12.69 Å that are parallel in this order have a mean cosine of −0.90.", "In a classical Monte Carlo (UppASD) the cooled state orders at 87 K, against 109 K in mean field. Since that state isn't the collinear order that was calculated, neither of its temperatures is given as a value. Couplings from small turns may not hold so far from the calculated order, so they suggest only that turning some spins would lower it. Moments this small change their size as they turn, which the model leaves out, so the temperatures may be wrong by a factor of two or more.", "The response is on a k-mesh of 729 points, with a smearing of 0.1 eV.", "A metal's distant couplings converge slowly. In our test on 142 metals of up to 16 atoms, by the force theorem, a k-mesh 1.5 times as fine, with the couplings faded out by 36 Å, changed the mean-field temperature by a median 1%. It changed those stiffnesses and magnon speeds that we would give as values by a median 3%, and one in ten by over 14%, and it reversed the order's stability against small turns in 9 of the metals."]}, "run_times": {"this_property": ["r²SCAN single point (12 atoms, 108 k-points, spin-polarised, light settings): 14 s on 4 vCPUs (AMD EPYC).", "r²SCAN single point with exchange couplings (12 atoms, 9×9×9 k-mesh, spin-polarised): 14 min on 8 vCPUs (Intel Xeon).", "UppASD, classical Heisenberg Monte Carlo temperature scan with the model's ground state (1 spin and 229 couplings per cell, supercells of some thousands of spins): 41 min on 2 vCPUs (AMD EPYC).", "Together these used 3.2 vCPU-hours."]}}